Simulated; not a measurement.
{"formula": "BaSrNiWO6", "space_group": "F-43m", "property": "effective masses", "method": {"name": "r²SCAN+U without spin–orbit coupling or phonons, as the bare bands' conductivity masses, averaged over each edge's carriers at 300 K", "program": "The DFT code and BoltzTraP2 26.3.1", "known_error": "We have no test on magnets, whose masses depend strongly on the functional and the U."}, "notes": ["The distance to the next band is the least at one k-point, among the states within 0.1 eV of the edge.", "The masses are averaged over magnetic domains.", "Spin–orbit coupling on its heavy atoms can change the masses markedly.", "The moments are held in their order, which a real crystal may have lost at 300 K. Another order, even of nearly the same energy, can halve or double a heavy mass.", "These masses can depend strongly on the U, and with the same U two codes differed by a quarter in one of our tests. Real carriers in such a crystal may hop as small polarons, which are left out.", "The remaining notes are on the crystal's structure and ground state.", "In our tests on oxides of divalent Mn or Ni, the gap in r²SCAN with a U was mostly too narrow, by up to 1.8 eV.", "r²SCAN+U can choose the wrong magnetic order, or give one to a crystal that really has none."], "structure": {"cell": {"a": 7.997}, "sites": [["Ba", "4a", 0, 0, 0], ["Sr", "4b", 0.5, 0.5, 0.5], ["Ni", "4c", 0.25, 0.25, 0.25], ["W", "4d", 0.75, 0.75, 0.75], ["O", "24g", 0.5098, 0.25, 0.25]], "relaxed_in": "r²SCAN+U (U = 2.4 eV on Ni and 3 eV on W)", "starting_structure": "a calculated one from the Materials Project"}, "values": {"electron_mass_mₑ": 2.3, "electron_density_of_states_mass_mₑ": 5.1, "effective_density_of_conduction_states_at_300_K_per_cm3": 2.9e+20, "distance_to_the_next_conduction_band_of_its_spin_eV": 0.12, "hole_mass_mₑ": 2.5, "hole_density_of_states_mass_mₑ": 7.0, "effective_density_of_valence_states_at_300_K_per_cm3": 4.6e+20, "distance_to_the_next_valence_band_of_its_spin_eV": 0.0}, "ground_state": {"method": "r²SCAN+U", "program": "dft", "energy_above_hull_meV_per_atom": 11, "magnetic_order": "antiferromagnetic"}, "notes_on_the_results": {"notes": ["Two bands of one spin meet at the valence top.", "The magnetic cell is twice as large as the crystal's primitive cell. That folds the bands, so the next band can be the same one, brought from another wavevector."]}, "run_times": {"this_property": ["r²SCAN+U single point with band energies, 6 runs (20 atoms, 256 k-points, spin-polarised): from 41 s (bands at 32 k-points) to 2.1 min (bands at 320 k-points) on 16 vCPUs (AMD EPYC), summing to 8.3 min.", "BoltzTraP2, band interpolation and Boltzmann transport (20 atoms, 30 bands, 616 irreducible k-points): 37 s on 4 vCPUs (AMD EPYC).", "Together these used 2.3 vCPU-hours."]}}